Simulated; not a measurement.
{"formula": "HgAs2", "space_group": "P-3m1", "property": "point defect", "of": {"defect": "Hg vacancy"}, "method": {"name": "r²SCAN+rVV10 supercell at one k-point, searched from several starting structures in PBEsol, corrected for its size, and set against HSE06's band edges", "program": "VASP 6.6.1, with our DFT code for the band edges and the permittivity, and pydefect 0.10.1 for the correction", "known_error": "This sort of defect wasn't checked systematically, but donors' levels deeper than 0.1 eV were 0.4 eV from measured ones on average, and anion vacancies' 0.6 eV; formation energies were 0.5 eV off for Schottky and Frenkel pairs, nearly all in halides, and a like calculation of neutral oxygen vacancies was 0.8 eV off."}, "notes": ["Charges from +2 to −2 were calculated, in a supercell of 54 atoms whose images lie 10.7 Å apart. There, at one mean-value k-point, away from Γ, VASP relaxed 15 defect structures with PBEsol, and then, with r²SCAN+rVV10, the best at each charge that the defect held. A relaxation stops, often at its first step in the second functional, once it is predicted to gain under 4 meV more in the first or 8 meV in the second, and that gain is counted. One that runs out of steps may have up to 50 meV left. The size correction (after Kumagai and Oba) uses a static permittivity taken as 11.0 to 13.6 by axis. In our DFT code's perturbation theory with r²SCAN a polar vibration is too near zero in frequency to fix the permittivity, and that vibration is taken as real and very soft.", "The remaining notes are on the crystal's structure and ground state.", "With spin–orbit coupling a gap in r²SCAN+rVV10 is usually too narrow, so it needn't be nearer the real one than the gap without."], "caution": "Some of these results are doubtful; see the notes after them.", "structure": {"cell": {"a": 3.551, "c": 7.384}, "sites": [["Hg", "1a", 0, 0, 0], ["As", "2d", "1/3", "2/3", 0.4067]], "relaxed_in": "r²SCAN+rVV10", "starting_structure": "a calculated one from the Alexandria database"}, "values": {"stable_charges": null, "transition_levels": null, "formation_energy_with_fermi_level_at_valence_band_top_eV": null, "formation_energy_with_fermi_level_in_mid_gap_eV": null}, "ground_state": {"method": "r²SCAN+rVV10", "program": "our DFT code", "energy_above_hull_meV_per_atom": 38, "magnetic_order": "none"}, "notes_on_the_results": {"notes": ["The band edges are HSE06's, by our DFT code, 0.4 eV apart. Aligned by the mean electrostatic potential, HSE06's valence-band top lies 0.05 eV below r²SCAN+rVV10's, and its conduction-band bottom 0.10 eV above r²SCAN+rVV10's, whose gap is 0.22 eV with the supercell's settings. These values leave out spin–orbit coupling, which narrows the ground state's gap by 0.11 eV. Unless it is said below, a deep level stays put while those edges move, so its depth changes by that edge's shift.", "The defect's levels aren't settled, since at a charge of +2, +1, 0, −1 and −2 the whole cell rearranged. Started from the same rearrangement, the perfect supercell falls by 0.54 eV in PBEsol, so at the search's rough settings the crystal itself isn't stable.", "The study goes on without counting those runs of the defect, so none of the numbers below is settled. That leaves no calculated state at a charge of +2, +1, −1 and −2, though one there may be stable. It may lie far lower, so any formation energy below may be far too high, and any charge beyond those that were calculated is a guess. Started from the distortion around one of the defect's states, the perfect supercell falls by 0.26 eV in PBEsol, and each state's energy may hold a gain of that kind. The states that are counted give no level in the gap.", "At a charge of 0, its 6 nearest Hg (at first 3.55 Å away) move by up to 0.4 Å outwards and 0.2 Å inwards, and its 6 nearest As (at first 3.64 Å away) move by under 0.05 Å on average.", "Formation energy, not settled: 0.45 eV with the Fermi level in mid-gap (0.45 eV at the valence-band top and 0.45 eV at the conduction-band bottom), under the conditions of growth that favour the defect most, with a chemical potential, counted from the element at 0 K, of 0.00 eV for Hg, in equilibrium with elemental Hg. These energies put the crystal 38 meV per atom above its competing phases of other formulas, so it is taken as level with them, which narrows the chemical potentials' range or fixes them.", "At a charge of +2, +1, 0, −1 and −2 at least one starting structure didn't settle, or rearranged the whole cell, and is left out.", "These further numbers aren't settled. States at a charge of +2, +1 and 0 aren't counted, since the whole cell rearranged. If they are counted, then by r²SCAN+rVV10's own states, at +2, +1 and 0, the uncounted state at a charge of +2 misses being stable by 0.76 eV, the uncounted state at a charge of +1 misses being stable by 0.72 eV and the uncounted state at a charge of 0 misses being stable by 0.11 eV. A rearranged cell's energy may include the 0.54 eV that the perfect supercell gains too.", "The remaining notes are on the crystal's structure and ground state.", "In r²SCAN+rVV10, a gap as narrow as this crystal's is often half the real one, or less."]}, "run_times": {"this_property": ["Our DFT code, r²SCAN single point, 2 runs (3 atoms): 4 s (540 k-points) and 6 s (144 k-points) on 4 vCPUs.", "Our DFT code, r²SCAN single point with band energies, 3 runs (3 atoms): from 3 s (243 k-points, bands at 4 k-points) to 8 s (375 k-points, bands at 208 k-points) on 4 vCPUs (Intel Xeon 6975P-C), summing to 17 s.", "Our DFT code, HSE06 single point with band energies (3 atoms, 243 k-points, bands at 4 k-points): 39 s on 16 vCPUs (AMD EPYC).", "Our DFT code, r²SCAN DFPT Γ-point phonons, permittivity and Born charges with their ground state (3 atoms, 375 k-points, 1,536-point k-mesh for the density and further k-points of its own for the field's response): 2.2 min on 4 vCPUs (Intel Xeon Platinum 8488C).", "pydefect, finite-size charge corrections, 15 runs: 2 s each on 4 vCPUs, summing to 30 s.", "Its runs, timed or not, include those on the perfect crystal, and any on an element, but not those behind its hull of competing phases."]}}